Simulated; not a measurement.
{"formula": "Pt5SiBi", "space_group": "P4/mmm", "property": "optical response and colour of a metal", "method": {"name": "r²SCAN", "program": "dft", "known_error": "In our tests on 21 metals, its reflectance near 633 nm missed the measured one by 4 percentage points in the median, but by 19 to 28 in copper, TiN and AuAl₂, and in an earlier test by 38 in VN."}, "notes": ["The spectrum is that of independent particles, without local fields or spin–orbit coupling. The free electrons' damping isn't calculated, but taken as 0.1 eV. The transitions between bands are smeared by 0.1 eV, and their lifetimes, which would smooth peaks and dips, are left out.", "A reflectance is a flat surface's at normal incidence, and the colour is that of its mirror reflection in daylight. They and ε are means over polarisations. The film is free-standing and has that mean ε, and the sunlight is AM1.5G. The sphere is far smaller than the wavelength, and a value for a range is a mean over photon energy.", "The lowest plasmon is taken as the first energy at which ε₁ rises through zero with an ε₂ under 2, or under 5 if that zero is sharp. The strongest peak of energy loss can lie far higher. Over 8 eV ε₁ often grazes zero, so the plasmon can be many eV wide, and another zero could have counted. Its energy hasn't been tested against measurement."], "values": {"unscreened_plasma_energy_of_free_electrons_eV": 3.4, "polarisation_of_plasmon_and_onset": "none, as they are those of the mean ε", "lowest_plasmon_eV": 20.59, "interband_onset_eV": null, "reflectance_percent": {"450 nm": 63, "550 nm": 63, "633 nm": 61, "650 nm": 61}, "permittivity_at_633_nm": {"ε1": 2.6, "ε2": 34}, "interband_ε2": {"0.5 eV": 56, "0.75 eV": 38, "1 eV": 35, "1.25 eV": 41, "1.5 eV": 40, "2 eV": 34, "3 eV": 16, "5 eV": 7.6}, "colour_CIELAB": {"L*": 83, "a*": -3, "b*": 0, "C*": 3}, "sunlight_absorbed_by_an_opaque_piece_percent": 38, "daylight_through_a_10_nm_film_percent": 12, "width_of_hyperbolic_range_eV": 0.0, "absorption_of_a_small_sphere_in_water_um2_per_um3": {"400 to 700 nm": 11, "700 to 1350 nm": 3.1}, "mean_interband_ε2_from_800_to_2500_nm": 41}, "structure": {"cell": {"a": 3.988, "c": 7.38}, "sites": [["Pt", "1a", 0, 0, 0], ["Pt", "4i", 0, 0.5, 0.3065], ["Si", "1b", 0, 0, 0.5], ["Bi", "1c", 0.5, 0.5, 0]], "relaxed_in": "r²SCAN", "starting_structure": "a calculated one from the Alexandria database"}, "ground_state": {"method": "r²SCAN", "program": "dft", "energy_above_hull_meV_per_atom": 72, "magnetic_order": "none"}, "notes_on_the_results": {"notes": ["The mean ε₁ first rises through zero at 0.44 eV, but with an ε₂ of 65 that is too damped to count as a plasmon. The lowest zero that is sharp, or has little loss, is the plasmon at 20.59 eV.", "Up to 8 eV, the mean ε₂ of the transitions between bands has a local peak of 43 at 1.2 eV. It is already over 1 at 0.3 eV, the lowest energy that is looked at, so no onset is given. A clear window, in which it stays under 1 just above the plasmon, is looked for only where the plasmon lies under 5 eV.", "At 633 nm, depending on the polarisation, it reflects 63% across c and 56% along c, a contrast of 6 points by the unrounded values.", "The absorption of a small sphere of it in water has no strong, clear peak between 0.5 and 5 eV, but rises to 64 μm² per μm³ by 5 eV. The sphere's plasmon needs ε₁ near −3.5 and a small ε₂.", "From 0.42 eV to 0.94 eV, ε₁ is negative for one polarisation and positive for another, and that is the widest of several such stretches. But to count as hyperbolic it has to be larger in size than ε₂ in both, and no such range is 0.05 eV wide. Within that stretch it comes nearest at 0.77 eV, where ε is 13 + 32i across c and −19 + 49i along c."]}, "run_times": {"this_property": ["r²SCAN single point with independent-particle optics (7 atoms, 486 k-points, 117 bands, k·p interpolation between the k-points): 91 s on 4 vCPUs (AMD EPYC)."]}}